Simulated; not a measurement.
{"material": "Im-3m Nb(110) on Pm-3m CuAu₃(110)", "family": "joints between two conductors", "design": {"substrate": "CuAu3", "film": "Nb", "fit": 1}, "method": "One abrupt interface between two stoichiometric slabs in vacuum, at 0 K, with the film strained to the substrate. Indices are on the axes of each space group's standard setting. Each crystal was relaxed beforehand in r²SCAN+rVV10 in VASP. The learned potential PET-MAD ranked its faces and endings, and with D3 chose the arrangement, and but for magnetic metals and some other magnets set the film's thinning and inner displacements and each slab's far face, which DFT holds as they are. r²SCAN+rVV10 in our DFT code (PAW, 480 eV, dipole correction) relaxed up to 6 Å on each side of the interface, and the same atoms of each slab alone, for up to three pairs of endings. The values are those of the pair with the highest work of separation less the cost of its two cuts, which is the potential's less what the bare slabs gain in DFT.", "check_against_measurements": {"summary": "The works were compared with published values for 30 pairs. The 6 pairs of solid elements, whose values rest on estimated surface energies, were 0.27 J/m² off (root mean square), but the 24 of a metal on a carbide, nitride or boride, mostly measured as liquid drops and then raised by 28% (the median by which the solid metals' calculated surface energies exceed their liquids' measured surface tensions), were 1.3 J/m² too high on average, and their differences hardly beat predicting none (1.15 against 1.26 J/m²). The work functions of 41 faces, nearly all of elements, were 0.31 eV off, and 0.11 eV too low on average. Works between other compounds, and the distance, are unchecked. About a fifth of the library was added after this comparison: most of its magnets, ordered alloys and semimetals, every crystal of over 24 atoms, and those with Pr, Nd or a noble gas.", "properties": {"work of separation": {"bar": "missed, with an error in a change of 1.18 J/m², against a bar of 0.45 and 1.44 for predicting no change", "least_change_taken_as_resolved": "1.45 J/m²"}, "contact potential": {"bar": "missed, with an error in a change of 0.41 eV, against a bar of 0.30 and 0.82 for predicting no change", "least_change_taken_as_resolved": "0.45 eV"}}}, "warnings": ["Nothing tests how far the two crystals would react in time, or whether this interface could be grown. Other faces, endings or oxygen contents can give very different values."], "caution": "Some of these results are doubtful; see the notes after them.", "substrate": {"formula": "CuAu3", "space_group": "Pm-3m", "lattice_lengths_A": [3.999, 3.999, 3.999], "face": "(110)", "cells_in_the_ending": 1, "outer_planes_before_relaxing": "Au₂, CuAu at 1.4 Å, Au₂ at 2.8 Å", "on_the_relaxed_bare_face": "each element's outermost atom lies at a depth of 0.0 Å for Au and 1.3 Å for Cu", "bare_work_function_eV": 5.09}, "film": {"formula": "Nb", "space_group": "Im-3m", "lattice_lengths_A": [3.294, 3.294, 3.294], "face": "(110)", "cells_in_the_ending": 1, "outer_planes_before_relaxing": "Nb, Nb at 2.3 Å", "note": "The lattice lengths are the unstrained crystal's, and the bare levels the strained film's.", "bare_work_function_eV": 4.74}, "fit": "6 cells of Nb(110) on 2 of CuAu₃(110), with [1-1-1] along [1-10], in 45.2 Å² and 70 atoms; the film is strained by −0.9% and −0.9% in the plane and +1.6% along its normal", "values": {"work_of_separation_J_per_m2": 3.84, "shortest_distance_across_A": 2.75, "contact_potential_eV": -0.35}, "standard_errors": {}, "definitions": {"work_of_separation_J_per_m2": "The energy to part the interface into two relaxed slabs, with the film still strained.", "shortest_distance_across_A": "The shortest distance between an atom of the substrate and one of the film.", "contact_potential_eV": "The film's work function less the substrate's, on the bare faces that join."}, "search": ["the learned potential PET-MAD, with D3's dispersion, relaxed 30 placings of 3 pairs of endings, and has a work of separation of 3.82 J/m² for this one", "CuAu₃ ends, before relaxing and in one cell of its face, in Au₂, CuAu at 1.4 Å, Au₂ at 2.8 Å"], "other_endings": ["in the same DFT with CuAu₃ ending in Au, CuAu at 1.4 Å, Au₂ at 2.8 Å (the cut goes through a plane of Au₂, and leaves it partly filled, with Au), which ranks 0.18 J/m² behind: contact potential −0.18 eV and work of separation 3.79 J/m², with a bare work function of 4.92 eV for CuAu₃ and Nb–Cu nearest across (its joined cell's furthest atom, of Cu, moved 1.86 Å; less sure, for a rearranged joined cell and a rearranged bare slab)", "in the same DFT with CuAu₃ ending in CuAu, Au₂ at 1.4 Å, CuAu at 2.8 Å, which ranks 0.36 J/m² behind: contact potential −0.01 eV and work of separation 3.49 J/m², with a bare work function of 4.74 eV for CuAu₃ and Nb–Cu nearest across (its joined cell's furthest atom, of Au, moved 1.32 Å; less sure, for a rearranged joined cell)"], "bonding": "shortest distance across 2.75 Å (Nb–Au, the film's atom first); contacts within 1.17 times their covalent radii and 0.7 Å of both atoms' shortest: Nb–Au 42.0 per nm² at 2.75–3.34 Å, Nb–Cu 8.8 per nm² at 2.79–3.27 Å", "structure": {"cell_A": [[0.0, 5.655, 0.0], [-7.998, 0.0, 0.0], [0.0, 0.0, 38.4]], "symbols": "Cu Au Au Au Cu Au Au Au Cu Au Au Au Cu Au Au Au Cu Au Au Au Cu Au Au Au Cu Au Au Au Cu Au Au Au Cu Au Au Au Cu Au Au Au Nb Nb Nb Nb Nb Nb Nb Nb Nb Nb Nb Nb Nb Nb Nb Nb Nb Nb Nb Nb Nb Nb Nb Nb Nb Nb Nb Nb Nb Nb", "substrate_atoms": 40, "positions_from_the_learned_potential_A": [[-4.0, 2.83, 7.27], [-4.0, 5.65, 7.12], [-2.0, 4.22, 8.3], [-2.0, 1.44, 8.3], [-4.0, 0.0, 9.84], [-4.0, 2.83, 9.88], [-2.0, 1.4, 11.22], [-2.0, 4.25, 11.22], [-4.0, 2.83, 12.64], [-4.0, 0.0, 12.64], [-2.0, 4.24, 14.06], [-2.0, 1.41, 14.06], [-4.0, 5.54, 15.44], [-4.0, 2.7, 15.37], [-2.13, 1.02, 16.96], [-2.25, 3.87, 17.13], [-4.23, 2.76, 19.58], [-4.22, 5.65, 19.65], [-1.53, 4.73, 19.73], [-1.78, 1.93, 19.62], [-8.0, 2.83, 7.27], [-8.0, 5.65, 7.12], [-6.0, 4.22, 8.3], [-6.0, 1.44, 8.3], [-0.01, 0.0, 9.84], [-0.0, 2.83, 9.88], [-6.0, 1.4, 11.22], [-6.0, 4.25, 11.22], [0.0, 2.83, 12.64], [0.0, 0.0, 12.64], [-6.0, 4.24, 14.06], [-6.0, 1.41, 14.06], [-0.02, 0.17, 15.23], [-7.97, 2.93, 15.42], [-5.5, 1.27, 17.26], [-5.11, 4.11, 17.43], [-7.93, 2.26, 17.83], [-7.72, 5.01, 17.53], [-6.7, 3.61, 19.74], [-6.94, 0.84, 19.78], [-2.91, 0.88, 31.28], [-4.25, 5.6, 29.02], [-2.91, 0.89, 26.65], [-4.24, 5.61, 24.27], [-2.9, 0.9, 21.93], [-5.58, 1.83, 31.28], [-6.91, 0.89, 29.02], [-5.58, 1.83, 26.65], [-6.9, 0.9, 24.28], [-5.52, 1.88, 21.92], [-0.25, 2.77, 31.28], [-1.58, 1.83, 29.02], [-0.24, 2.77, 26.65], [-1.57, 1.83, 24.27], [-0.26, 2.78, 21.9], [-2.91, 3.71, 31.28], [-4.25, 2.77, 29.02], [-2.91, 3.72, 26.65], [-4.23, 2.78, 24.28], [-2.94, 3.7, 21.88], [-5.58, 4.65, 31.28], [-6.91, 3.72, 29.02], [-5.58, 4.66, 26.65], [-6.91, 3.73, 24.27], [-5.55, 4.69, 21.97], [-0.25, 5.6, 31.28], [-1.58, 4.66, 29.02], [-0.24, 5.6, 26.65], [-1.59, 4.66, 24.27], [-0.24, 5.61, 22.04]], "relaxed_positions_A": [[-4.0, 2.83, 7.27], [-4.0, 5.65, 7.12], [-2.0, 4.22, 8.3], [-2.0, 1.44, 8.3], [-4.0, 0.0, 9.84], [-4.0, 2.83, 9.88], [-2.0, 1.4, 11.22], [-2.0, 4.25, 11.22], [-4.0, 2.83, 12.64], [-4.0, 0.0, 12.64], [-2.0, 4.24, 14.06], [-2.0, 1.41, 14.06], [-4.0, 5.48, 15.44], [-4.0, 2.68, 15.39], [-2.13, 0.94, 16.93], [-2.24, 3.78, 17.18], [-4.24, 2.77, 19.64], [-4.21, 5.65, 19.63], [-1.55, 4.75, 19.72], [-1.75, 1.94, 19.6], [-8.0, 2.83, 7.27], [-8.0, 5.65, 7.12], [-6.0, 4.22, 8.3], [-6.0, 1.44, 8.3], [-0.01, 0.0, 9.84], [0.0, 2.83, 9.88], [-6.0, 1.4, 11.22], [-6.0, 4.25, 11.22], [0.0, 2.83, 12.64], [0.0, 0.0, 12.64], [-6.0, 4.24, 14.06], [-6.0, 1.41, 14.06], [-0.02, 0.24, 15.25], [-7.98, 2.98, 15.43], [-5.45, 1.19, 17.25], [-5.1, 4.04, 17.46], [-7.87, 2.13, 17.76], [-7.73, 4.97, 17.52], [-6.76, 3.6, 19.75], [-6.9, 0.82, 19.77], [-2.89, 0.89, 31.2], [-4.22, 5.6, 28.94], [-2.89, 0.89, 26.57], [-4.22, 5.6, 24.28], [-2.89, 0.89, 21.94], [-5.56, 1.83, 31.2], [-6.89, 0.89, 28.94], [-5.55, 1.83, 26.57], [-6.88, 0.89, 24.27], [-5.53, 1.86, 21.94], [-0.23, 2.77, 31.2], [-1.56, 1.83, 28.94], [-0.22, 2.77, 26.57], [-1.56, 1.84, 24.27], [-0.24, 2.76, 21.94], [-2.89, 3.71, 31.2], [-4.22, 2.78, 28.94], [-2.89, 3.72, 26.57], [-4.22, 2.77, 24.28], [-2.92, 3.7, 21.91], [-5.56, 4.66, 31.2], [-6.89, 3.72, 28.94], [-5.55, 4.66, 26.57], [-6.89, 3.71, 24.27], [-5.53, 4.68, 21.96], [-0.23, 5.6, 31.2], [-1.56, 4.66, 28.94], [-0.22, 5.6, 26.57], [-1.57, 4.66, 24.27], [-0.22, 5.58, 22.02]], "largest_force_eV_per_A": 0.056}, "notes_on_the_results": {"warnings": ["The joined cell has rearranged, moving an atom of Cu in CuAu₃ by 1.4 Å, and another search could end elsewhere."]}, "run_times": ["structure search with the learned potential PET-MAD and D3 (70 atoms): 161 s on 16 vCPUs (AMD EPYC).", "r²SCAN+rVV10 relaxation of a slab in our DFT code, 7 runs (30 to 70 atoms): 31 to 399 s each on 16 vCPUs (AMD EPYC, Intel Xeon).", "r²SCAN+rVV10 single point of a slab in our DFT code, 7 runs (30 to 70 atoms): 21 to 201 s each on 16 vCPUs (AMD EPYC, Intel Xeon)."]}